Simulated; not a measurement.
{"property": "XPS core-level shifts at a defect", "host": "Hf₀.₅Zr₀.₅O₂ in hafnia's polar orthorhombic form, with Hf and Zr in alternate (001) planes", "formula": "HfZrO4", "space_group": "Pc", "defect": "Si on a site of Hf next to a vacancy of O", "symbol": "Si_Hf–v_O(-2)", "charge": -2, "series": ["Core-level shifts of Si in Hf₀.₅Zr₀.₅O₂ in hafnia's polar orthorhombic form, with Hf and Zr in alternate (001) planes", "Core-level shifts of the host's atoms around a guest on a site of Hf next to a vacancy of O in Hf₀.₅Zr₀.₅O₂ in hafnia's polar orthorhombic form, with Hf and Zr in alternate (001) planes"], "method": "Every value is calculated by DFT, and not measured, in the plane-wave PAW program VASP 6.6.1. The cell has 144 sites, on a lattice from r²SCAN in our DFT code, with one mean-value k-point, a cutoff of 410 eV and the PAW files Hf_sv_GW, O, Si_GW and Zr_sv. The start is the lowest state of this charge in an earlier search of many sites, shapes and spins, in r²SCAN and HSE06. Its relaxation is in the meta-GGA r²SCAN, as a closed shell. That state's bonds, charges and core levels are used to choose at most three atoms, within 5.5 Å of the defect. On that structure, r²SCAN, the screened hybrid HSE06 and the GGA PBEsol give each one's binding energy as the difference of two total energies (ΔSCF), without and with a whole core hole. Its electron leaves the cell, the valence electrons relax, and the atoms and the other core electrons are held. The hole has no spin, and there is no spin–orbit coupling. Such an energy holds a constant of the PAW file, so only its shift is given, from a reference in the same supercell. Our own code aligns each cell with the perfect one by its far atoms' core levels, and takes out the potential of a charged defect's images, as Kumagai and Oba's point charges (Phys. Rev. B 89, 195205) in the crystal's calculated static permittivity. Bader charges are from critic2, with the smooth valence density summed in the whole density's basins, so they can differ from all-electron ones. The warm-ups start from neutral atoms' density, which in a charged cell draws a harmless warning from VASP's mixer (BRMIX).", "definitions": "A positive shift is to a higher binding energy. It's that between two peaks of one sample, with one Fermi level, in the limit of few defects. A defect that moves the Fermi level also moves all the peaks together, which isn't counted. A charged defect's own potential is counted, with no screening by free carriers or by a nearby defect of the other sign. The initial-state part is from the Kohn–Sham core level in the ground state, and the screening part is the rest, which is negative where the electrons screen the hole better than at the reference. The final state is the one that an SCF with a closed shell reached, and there are no satellites, widths or intensities. Few atoms lie beside a dilute defect, so a shift doesn't show that its peak could be seen. A small v is a vacancy.", "lab_check": "This method missed its lab check, whose mark was a mean miss of 25%. On 36 shifts of a host's atom with one or two known bonds changed, r²SCAN's mean miss was 0.63 eV, or 56% of the measured shifts' mean size (59% in HSE06 and 52% in PBEsol). Of the 34 that were measured at 0.3 eV or more, it gave 33 the right sign and 1 almost no shift, but it gave the smaller shift of Si–H in silicon the wrong sign. All are lines of O, C, Si, Ge or As, so no metal's line was checked, and none was measured at a lone defect in a bulk crystal. They are of the same bond at a surface, at an interface or in a film, where its strain, screening and charge differ. Our shift was too large in 13 of the 14 where our defect was charged (mostly O–H), and too small in 15 of the 22 where it was neutral. On 6 shifts between two forms of a guest, mostly in heavily doped or implanted samples, r²SCAN's mean miss was 2.55 eV (89%), with every sign right. Most of that miss is from two shifts in SiO₂ between forms of opposite charge, which it made about 2.5 times too large.", "known_error": "In our tests in r²SCAN, a cell about twice as large moved 35 shifts at 16 charged defects by a mean 0.02 eV (1.5% of their mean size) and at most 0.08, and 12 shifts at 6 neutral ones by a mean 0.04 eV (6%) and at most 0.15, at a deep defect in silicon. A cutoff of 600 eV with harder PAW files for the light elements moved 20 shifts by a mean 0.01 eV (0.7%). Like atoms' core levels in the perfect cells differ by up to 0.04 eV, and mostly by under 0.01, so a shift of under 0.1 eV means little. Searching 61 defects again, with three times the random moves, found a lower state at 7 of their 183 stable charges (4%).", "notes": ["In our tests on a few gas molecules, the frozen core of this PAW file for Si made Si 2p shifts about 10% larger than all-electron ΔSCF's in PySCF with bonds to F or Cl, and about 20% with bonds to O.", "In our tests on a few gas molecules, this PAW file for Hf, with its frozen core, made Hf 4f shifts from the HfO₂ molecule's line about 0.3 eV (19%) larger than all-electron ΔSCF's in PySCF."], "lines": [{"line": "Si 2p", "atom": "Si1", "which": "the defect's own Si", "neighbours_in_r²SCAN": "2 O at 1.73 to 1.74 Å, 1 Zr at 2.81 Å and 1 Hf at 2.89 Å", "Bader_charge_in_r²SCAN_e": 0.97, "against": "the line of Si_Hf(0) in the same crystal", "shift_eV": {"r²SCAN": -3.34, "HSE06": -3.35, "PBEsol": -2.89}, "agreement_between_methods": "The three methods agree on the sign. They span 0.46 eV, or 14% of their mean size.", "parts_in_r²SCAN_eV": {"initial_state": -1.92, "screening": -1.42}, "alignment_and_images_included_in_r²SCAN_eV": -0.31, "reference_sites_in_r²SCAN": [{"neighbours": "4 O at 1.62 to 1.71 Å and 1 Zr at 2.93 Å", "Bader_charge_e": 3.17}]}, {"line": "O 1s", "atom": "O3", "which": "the O whose bonds the defect changes most, or one of several such, which is on or near a site of its own, 1.7 Å from the nearest part of the defect", "neighbours_in_r²SCAN": "1 Si at 1.74 Å, 1 Hf at 2.08 Å and 1 Zr at 2.37 Å", "Bader_charge_in_r²SCAN_e": -1.51, "against": "the line of O on the same kind of site in the perfect crystal", "shift_eV": {"r²SCAN": 0.32, "HSE06": 0.28, "PBEsol": 0.3}, "shift_from_the_mean_line_of_all_its_sites_eV": {"r²SCAN": 0.1, "HSE06": 0.04, "PBEsol": 0.07}, "agreement_between_methods": "The three methods agree on the sign. They span 0.04 eV, or 13% of their mean size.", "parts_in_r²SCAN_eV": {"initial_state": 0.35, "screening": -0.03}, "alignment_and_images_included_in_r²SCAN_eV": -0.36, "reference_sites_in_r²SCAN": [{"share": 0.25, "neighbours": "2 Hf at 2.12 to 2.24 Å and 2 Zr at 2.15 to 2.26 Å", "Bader_charge_e": -1.34, "shift_from_the_mean_eV": 0.21}, {"share": 0.25, "neighbours": "2 Hf at 2.13 to 2.25 Å and 2 Zr at 2.13 to 2.26 Å", "Bader_charge_e": -1.34, "shift_from_the_mean_eV": 0.23}, {"is_this_atom's": true, "share": 0.25, "neighbours": "2 Hf at 2.04 to 2.13 Å and 1 Zr at 2.17 Å", "Bader_charge_e": -1.32, "shift_from_the_mean_eV": -0.22}, {"share": 0.25, "neighbours": "2 Zr at 2.04 to 2.16 Å and 1 Hf at 2.13 Å", "Bader_charge_e": -1.32, "shift_from_the_mean_eV": -0.22}]}, {"line": "Hf 4f", "atom": "Hf4", "which": "the Hf whose bonds the defect changes most, or one of several such, which is on or near a site of its own, 2.1 Å from the nearest part of the defect", "neighbours_in_r²SCAN": "6 O at 2.05 to 2.42 Å and 1 Si at 2.89 Å", "Bader_charge_in_r²SCAN_e": 2.47, "against": "the line of Hf in the perfect crystal", "shift_eV": {"r²SCAN": -0.96, "HSE06": -1.0, "PBEsol": -0.85}, "agreement_between_methods": "The three methods agree on the sign. They span 0.15 eV, or 16% of their mean size.", "parts_in_r²SCAN_eV": {"initial_state": -0.33, "screening": -0.63}, "alignment_and_images_included_in_r²SCAN_eV": -0.35, "reference_sites_in_r²SCAN": [{"neighbours": "7 O at 2.04 to 2.25 Å", "Bader_charge_e": 2.66}]}], "structure_in_r²SCAN": {"shape": "One Si lies between the sites, with 2 O at 1.73 to 1.74 Å, 1 Zr at 2.81 Å and 1 Hf at 2.89 Å. A 3-fold site of O is empty, 1.30 Å from the Si. A 7-fold site of Hf is empty, 1.24 Å from the Si. The two empty sites are 2.04 Å apart. The empty site of O is of kind 3 of 4, which has 2 Hf at 2.04 to 2.13 Å and 1 Zr at 2.17 Å in the perfect crystal.", "largest_force_eV_per_Å": 0.03, "triplet_above_the_closed_shell_at_this_structure_and_k_point_eV": 0.72, "nearest_and_most_shifted_atoms": {"columns": "atom, x, y and z (Å from the defect's middle), Bader charge (e), and initial-state shift (eV; Hf 4f, O 1s, Si 2p and Zr 3d) from its own site in the perfect crystal, or for one of the defect's own atoms from its reference", "rows": ["Si1 0.280 0.255 0.332 +0.97 -1.92", "O2 0.758 -0.047 1.963 -1.50 +0.22", "O3 1.841 0.181 -0.425 -1.51 +0.35", "Hf4 -2.230 1.692 0.312 +2.47 -0.33", "O5 -1.223 -1.995 1.494 -1.28 -0.90", "Zr6 0.031 1.757 -2.487 +2.57 -0.19", "O7 -1.214 2.906 -1.071 -1.37 +0.08", "O8 1.532 -2.482 -1.170 -1.30 -0.84", "O9 1.625 -2.472 1.541 -1.28 -0.83", "O10 -1.430 -2.148 -1.198 -1.27 -0.80", "O11 -3.174 0.058 -0.491 -1.35 -0.18", "O12 -1.762 0.759 -3.061 -1.34 -0.18", "Zr13 -0.046 1.788 2.662 +2.42 -0.88", "O14 1.373 2.698 -1.101 -1.36 -0.14", "O15 -1.871 0.785 2.128 -1.32 -0.09", "O16 0.839 0.021 -3.099 -1.32 -0.17", "Zr17 -0.028 -3.248 2.647 +2.65 -0.42", "Hf18 2.910 -3.293 0.174 +2.64 -0.49", "Hf19 -2.320 -3.288 0.203 +2.65 -0.54"]}, "references": {"Si_Hf(0)": "One Si lies between the sites, with 4 O at 1.62 to 1.71 Å and 1 Zr at 2.93 Å. A 7-fold site of Hf is empty, 1.30 Å from the Si."}, "primitive_cell_Å": ["0.0000 5.0511 0.0000", "-0.0077 0.0000 5.0781", "5.2654 0.0000 -0.0080"], "supercell_matrix": [[-2, 1, -1], [1, -2, -1], [-1, -2, 1]], "nearest_image_Å": 12.5}, "run_times": ["r²SCAN relaxation in VASP, with core levels and a triplet's single point, 2 runs (143 to 144 atoms): 950 to 1,513 s each on 16 vCPUs (AMD EPYC).", "r²SCAN relaxation of the perfect cell in VASP, with core levels (144 atoms): 748 s on 16 vCPUs (AMD EPYC).", "r²SCAN single point in VASP, and its Bader charges in critic2, 3 runs (143 to 144 atoms): 155 to 243 s each on 16 vCPUs (AMD EPYC, Intel Xeon).", "r²SCAN single points without a core hole and with each, in VASP, from a semilocal warm-up, 4 runs (143 to 144 atoms): 381 to 1,071 s each on 16 vCPUs (AMD EPYC).", "HSE06 single point without a core hole, in VASP, from a semilocal warm-up, 3 runs (143 to 144 atoms): 1,209 to 1,734 s each on 16 vCPUs (AMD EPYC, Intel Xeon).", "HSE06 single point with a core hole, in VASP, from a semilocal warm-up, 9 runs (143 to 144 atoms): 953 to 1,686 s each on 16 vCPUs (AMD EPYC, Intel Xeon).", "PBEsol single points without a core hole and with each, in VASP, from a semilocal warm-up, 4 runs (143 to 144 atoms): 208 to 578 s each on 16 vCPUs (AMD EPYC).", "PBEsol single point without a core hole, in VASP, from a semilocal warm-up (144 atoms): 122 s on 16 vCPUs (AMD EPYC)."]}